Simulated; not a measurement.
{"formula": "CuInSeS", "space_group": "Cc", "property": "point defect", "of": {"defect": "Mg on In's site"}, "method": {"name": "r²SCAN supercell at one k-point, searched from several starting structures in PBEsol, corrected for its size, and set against HSE06's band edges", "program": "VASP 6.6.1, with our DFT code for the band edges and the permittivity, and pydefect 0.10.1 for the correction", "known_error": "Twenty-four acceptors' levels were 0.26 eV from measured ones on average, and mostly too deep; formation energies were 0.5 eV off for Schottky and Frenkel pairs, nearly all in halides, and a like calculation of neutral oxygen vacancies was 0.8 eV off."}, "notes": ["Charges from +1 to −1 were calculated, in a supercell of 48 atoms whose images lie 10.6 Å apart. There, at one mean-value k-point, away from Γ, VASP relaxed eight defect structures with PBEsol, and then, with r²SCAN, the best at each charge that the defect held. A relaxation stops, often at its first step in the second functional, once it is predicted to gain under 4 meV more in the first or 8 meV in the second, and that gain is counted. One that runs out of steps may have up to 50 meV left. The size correction (after Kumagai and Oba) uses a static permittivity of 11.5 to 12.0 by axis, from our DFT code's perturbation theory with r²SCAN. That functional gives this crystal a direct gap of only 0.25 eV, so the permittivity is a rough one, from a coarse k-mesh that avoids the points of high symmetry.", "Only the nearest neighbours are listed, so longer bonds may be left out.", "The remaining notes are on the crystal's structure and ground state.", "r²SCAN puts Cu's and Ag's filled d levels too high, so such a compound's gap is typically 0.6 to 1.1 eV too narrow, and can close."], "structure": {"cell": {"a": 8.006, "b": 8.007, "c": 6.958, "beta": 125.06}, "sites": [["Cu", "4a", 0, 0.1088, 0], ["In", "4a", 0.0193, 0.3709, 0.4992], ["Se", "4a", 0.3713, 0.1419, 0.2489], ["S", "4a", 0.401, 0.3873, 0.7497]], "relaxed_in": "r²SCAN", "starting_structure": "a calculated one from the Open Quantum Materials Database"}, "values": {"host_band_gap_eV": 1.0, "stable_charges": [0, -1], "transition_levels": [{"charges": "0/-1", "above_valence_band_eV": 0.05, "below_conduction_band_eV": 0.95, "kind": "shallow acceptor"}], "formation_energy_with_fermi_level_at_valence_band_top_eV": {"0": 0.91, "-1": 0.96}, "formation_energy_with_fermi_level_in_mid_gap_eV": 0.46, "growth_for_these_energies": {"favours_the_defect": "most", "chemical_potentials_from_elements_at_0_K_eV": {"Mg": -2.75, "In": -1.31}, "in_equilibrium_with": ["solid CuInS₂ from the Materials Project", "solid MgS from the Materials Project", "solid Cu₂InS₃ from Alexandria"]}}, "ground_state": {"method": "r²SCAN", "program": "our DFT code", "energy_above_hull_meV_per_atom": 2, "magnetic_order": "none"}, "notes_on_the_results": {"notes": ["Aligned by the mean electrostatic potential, HSE06's valence-band top lies 0.63 eV below r²SCAN's, and its conduction-band bottom 0.11 eV above r²SCAN's, whose gap is 0.26 eV with the supercell's settings. Unless it is said below, a deep level stays put while those edges move, so its depth changes by that edge's shift.", "The level (0/−1) is shallow: no deeper state of its hole was found by a search that began in PBEsol, and a hydrogen-like model with a calculated band mass of 0.51 free-electron masses binds it by roughly 0.05 eV.", "At a charge of −1, it has 2 S at 2.43 Å and 2 Se at 2.56 Å, where In had 2 S at 2.51 Å and 2 Se at 2.60 Å.", "These energies put the crystal 2 meV per atom above its competing phases of other formulas, which is within the functional's error, so it is taken as level with them, which narrows the chemical potentials' range or fixes them.", "With the Fermi level less than 0.04 eV below the conduction-band bottom its energy is below zero, so it would form until it had pushed the Fermi level back."]}, "run_times": {"this_property": ["Our DFT code, r²SCAN single point (8 atoms, 60 k-points): 11 s on 4 vCPUs (AMD EPYC).", "Our DFT code, HSE06 single point with band energies (8 atoms, 75 k-points, bands at 1 k-point): 77 s on 16 vCPUs (AMD EPYC).", "Our DFT code, r²SCAN single point with band energies (8 atoms, 5×5×5 k-mesh, bands at 4 k-points): 16 s on 4 vCPUs (AMD EPYC).", "Our DFT code, r²SCAN DFPT permittivity and Born charges with their ground state (8 atoms, 48 k-points): 2.9 min on 16 vCPUs (AMD EPYC).", "Our DFT code, r²SCAN DFPT Γ-point phonons with their ground state (8 atoms, 48 k-points): 13 min on 16 vCPUs (AMD EPYC).", "pydefect, finite-size charge corrections, 7 runs: 2 s each on 4 vCPUs (AMD EPYC), summing to 14 s.", "Its runs, timed or not, include those on the perfect crystal, and any on an element, but not those behind its hull of competing phases."]}}